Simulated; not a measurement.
{"series": "Core levels after adsorption of single atoms on amorphous Al₂O₃ with 7.2 OH per nm²", "what_changes": "the element", "about": "These values are gathered from the members' own records, and the series may have further members that aren't given here. A pair of members is compared in the methods that have both. The methods disagree on it if two put it in opposite orders, each by more than any stated margin, and it's otherwise too close to tell if one is within that margin. Signs are counted likewise. A percentage is null where the mean size is within the margin. Agreement between methods doesn't show that they're right.", "quantities": [{"quantity": "shift from the substrate's own line, of a surface atom that the species has changed, in eV", "methods_and_checks": ["Plane-wave PAW DFT in VASP 6.6.1, as the difference of total energies with and without a core hole, corrected on a surface for the hole's periodic images. Each functional takes the same structure, which r²SCAN+rVV10 in our DFT code relaxed, mostly from a learned potential's proposal. Each element's binding energies are tied to one measured line, so the functionals' agreement on their size shows little, and it's their changes between members that test them. The runs have a frozen core, and on our test molecules r²SCAN's 2p shifts of Al, Si, P and S were on average 6 to 7% larger than all-electron PySCF's, by up to 0.6 eV, and some metals' were off by as large a share or more. A small shift whose initial- and final-state parts nearly cancel can be off by a larger one. A member with unlike atoms of an element gives the sort that its note names. Unless the quantity names an element, that atom can be of another element from one member to the next, as the one that binds comes first. Outside metals each face has its own zero, its vacuum level, so a change of binding energy between faces includes that of their potentials, and spectra wouldn't show it as it stands. Members can differ in their site and coverage, and their own records have the known errors."], "members": [{"member": "O", "note": "2p3/2 of surface Al bonded to 4 O, and to O of the species", "r²SCAN": -0.11, "HSE06": -0.1, "PBEsol": -0.09}, {"member": "S", "note": "1s of surface O bonded to H and Al, and to S of the species; its sort is unchecked against measurements", "r²SCAN": 2.76, "HSE06": 2.7, "PBEsol": 2.72}], "agreement": {"margin": 0.1, "all methods": {"on_each_member's_sign": {"agree": 1, "disagree": 0, "too_close_to_tell": 1}, "on_each_pair's_order": {"agree": 1, "disagree": 0}}, "HSE06 against r²SCAN": {"on_each_member's_sign": {"agree": 1, "disagree": 0, "too_close_to_tell": 1}, "on_each_pair's_order": {"agree": 1, "disagree": 0}, "mean_difference": -0.025, "mean_absolute_difference_as_percent_of_the_mean_size": 2.4, "mean_absolute_difference_in_changes_between_members_as_percent_of_their_mean_size": 2.4}, "PBEsol against r²SCAN": {"on_each_member's_sign": {"agree": 1, "disagree": 0, "too_close_to_tell": 1}, "on_each_pair's_order": {"agree": 1, "disagree": 0}, "mean_difference": -0.01, "mean_absolute_difference_as_percent_of_the_mean_size": 2.1, "mean_absolute_difference_in_changes_between_members_as_percent_of_their_mean_size": 2.1}}}]}